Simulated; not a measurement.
{"subject": "A step of wet etching: the Si–Cl bond of Si(OSiH₃)₃–Cl, attacked in water by OH⁻, with 3 further water molecules", "context": "The cluster is a free molecule that stands for one site of SiO₂ with leftover Cl, with no lattice to hold it. The etchant is met in TMAH, KOH and ammonia baths. Clusters and etchants are crossed systematically, so this needn't be a workable etch, and one step's rate isn't a film's etch rate.", "cluster_smiles": "[SiH3]O[Si:1](O[SiH3])(O[SiH3])[Cl:2]", "etchant_smiles": "[OH-:3]", "numbered_atoms": "1 is the centre, 2 leaves it, and 3 or an atom like it attacks. Protons on N, O, S and halogens are free to move, so the names are of the starting forms.", "total_charge": -1, "method": {"search": "A learned potential (OrbMol-v2), with a correction for the solvent that we fitted to DFT, searched at random for the complexes, intermediates and saddles, with protons passing directly or by way of the other molecules. It kept only paths on which the named etchant breaks the named bond, though a water may bind the centre too, and which leave the cluster's other bonds whole. So an attack by another of the molecules, on another bond or on a capping group may be faster. Most of that search ran on a quicker network that we taught to copy the potential, which then refined the lowest. All structures are closed shells, so no path by way of radicals, or of the solid's own electrons and holes, was searched.", "structures_and_vibrations": "B3LYP-D4 in PySCF, in a C-PCM continuum of water with SMD's radii (but at least 2 Å for metals), then converged the lowest candidates, followed each saddle downhill to both its ends by relaxations in short steps, and gave the vibrations, by differences of its forces. Its basis is def2-SVP on H to F, and def2-TZVP on heavier atoms without the main groups' f functions, with diffuse functions on N, chalcogens and halogens. Every structure, vibration and energy here is from DFT or beyond. ", "energies": "Final energies are single points by PySCF, in the def2-TZVPD basis with density fitting, in SMD's continuum of water at 25 °C, with SMD18's radii for Br and I and at least 2 Å for each metal. Elements past Kr have def2's scalar-relativistic core potentials, and there is no other relativity, no spin–orbit coupling and no counterpoise correction. The second continuum is C-PCM, with 1.2 times the van der Waals radii (1.32 Å for H, and at least 2.4 Å for metals) and no surface tensions. The values in a vacuum are on the same structures. There most ions with two or more negative charges don't bind their last electrons, which only the basis holds in. CCSD(T) is a composite estimate of its basis limit in a vacuum, with ωB97M-V's solvation energy added: Hartree–Fock in quadruple zeta, MP2's correlation extrapolated from triple and quadruple zeta (both by PySCF), and Psi4's DLPNO-CCSD(T) less its local MP2 in triple zeta, with its normal cut-offs, but for a tight one on pairs and looser ones on triples. The bases are jun-cc-pV(n+d)Z for H, B to F and Al to Cl, cc-pwCVnZ for the d block, and aug-cc-pwCVnZ less its highest diffuse shell for the heavier p block, with core potentials from Cu on. The d block's outer cores and the heavier p block's d shells are correlated, and other cores are frozen. On 14 small reactions of ours, the local approximation was 0.014 eV (0.6% of their mean size) from canonical CCSD(T) on average, and at most 0.04 eV (3%), and bound every complex a little too weakly.", "charges_and_bond_orders": "Charges, Wiberg's bond orders (both in intrinsic atomic orbitals) and frontier levels are ωB97M-V's in SMD. Atoms are numbered by their lines in that point's own structure, and angles are in degrees.", "free_energies": "A free energy adds to each method's energy the zero-point and thermal terms of a rigid rotor and harmonic oscillator, with Grimme's free-rotor entropy for soft modes, at 1 mol/L. Each state is the lowest arrangement that was found for it, with no symmetry number or entropy of conformers, so values are for one bond. Changes of conformer and of hydrogen bonds, the moves of protons away from an intermediate's centre or within the reactants' and products' complexes, and a metal's uptake of water are all taken to be fast.", "barriers_and_rates": "The barrier is the largest rise in free energy along the path, from the separate reactants, their complex, or any intermediate that is reached before that rise's top. B3LYP-D4, with estimated thermal terms, judges which minima off the path are so reached. But where such a minimum seemed deep enough to raise the barrier, and its way in lay within about 30 kJ/mol of that top, ωB97M-V at 25 °C settles it for all methods. Every method's barrier is along the path that is lowest by ωB97M-V, which needn't be its own lowest. Rates are Eyring's, with no tunnelling or recrossing. The continuum is that of pure water at 25 °C at every temperature, which is a rough stand-in for a hot or concentrated bath, and its own entropy is counted in the energy. Bringing molecules together costs a gas's entropy here, so a barrier from the separate reactants probably grows too fast with temperature, by roughly 15 kJ/mol in 100 K, and these rates give no reliable activation energy."}, "known_errors": "These calculations missed their check against measurements, in every method. On 31 measured rates of molecules in water, ωB97M-V's barriers are 13 kJ/mol (17%) off on average, which is over a hundredfold in rate. It orders 49 of 53 clearly different pairs of molecules' rates rightly, but its differences are about as far off as the measured ones are large. Against 19 etch rates of Si, Ge and their compounds, each taken as one site's barrier, it's 27 kJ/mol (30%) off, and orders only 16 of 21 clear pairs rightly, so it doesn't predict selectivities. Its 22 activation energies are 30 kJ/mol (51%) too low on average. No molecule tested an oxidation, fluoride's attack on Si, or any bond of Si or Ge but Si–O, and nothing tested HfO₂, ZrO₂, a low-k film or any III–V compound but AlN. Water's own path also runs in such a bath, so a barrier above water's doesn't mean that this etchant slows the step. In our own tests, three new searches in place of the one, with an earlier and less thorough way of following them up, moved 102 barriers by 4 kJ/mol (6%) on average, 13 of them by over 10, and by at most 26. Converging and vibrating the structures again in a triple-zeta basis on every atom moved 21 smaller cases' barriers by 1.2 kJ/mol (1.4%) on average, and by at most 4. The forces leave out the grid's response. Adding it, on a finer grid, moved 34 structures' free energies by 0.3 kJ/mol on average (0.4% of a typical barrier), and by at most 3.", "separate_reactants": {"about": "The zero of every level is the cluster alone at 1 mol/L, and the etchant together with its waters at 1 mol/L, each in the continuum.", "cluster": {"centre": "Si3", "centre's_charge": 1.79, "centre's_neighbours": [{"atoms": "Si3–Cl4", "group": "Cl, which leaves", "length_ang": 2.071, "bond_order": 0.84, "charge": -0.37, "hydrogen_bonds_accepted": 0}, {"atoms": "Si3–O2", "group": "O(Si)", "length_ang": 1.607, "bond_order": 0.74, "charge": -1.01, "hydrogen_bonds_accepted": 0, "angle_from_the_leaving_atom": 108}, {"atoms": "Si3–O5", "group": "O(Si)", "length_ang": 1.607, "bond_order": 0.75, "charge": -1.01, "hydrogen_bonds_accepted": 0, "angle_from_the_leaving_atom": 108}, {"atoms": "Si3–O7", "group": "O(Si)", "length_ang": 1.606, "bond_order": 0.75, "charge": -1.01, "hydrogen_bonds_accepted": 0, "angle_from_the_leaving_atom": 109}], "highest_filled_eV": -11.166, "lowest_empty_eV": 0.632, "imaginary_modes_counted_as_real_per_cm": ["17i", "7i"]}, "etchant_with_its_waters": {"molecules": "OH⁻ + 3 H₂O", "highest_filled_eV": -9.85}}, "mechanism": "direct: no adduct of the new group was found to lie on the path", "lowest_path_found": [{"point": "the reactants' complex", "molecules": "Si₄H₉O₃Cl + OH⁻ + 3 H₂O", "free_energy_at_25_C_kJ_per_mol": {"ωB97M-V": 38.9, "PBE0-D3(BJ)": 40.9, "r²SCAN-D4": 36.4, "LC-ωPBE-D3(BJ)": 41.7, "ωB97M-V in C-PCM": 44.2}, "energy_without_thermal_terms_by_ωB97M-V_kJ_per_mol": -29.4, "centre": "Si3", "centre's_charge": 1.78, "centre's_neighbours": [{"atoms": "Si3–Cl8", "group": "Cl, which leaves", "length_ang": 2.072, "bond_order": 0.84, "charge": -0.36, "hydrogen_bonds_accepted": 0}, {"atoms": "Si3–O2", "group": "O(Si)", "length_ang": 1.611, "bond_order": 0.74, "charge": -1.0, "hydrogen_bonds_accepted": 0, "angle_from_the_leaving_atom": 108}, {"atoms": "Si3–O4", "group": "O(Si)", "length_ang": 1.614, "bond_order": 0.74, "charge": -1.01, "hydrogen_bonds_accepted": 1, "angle_from_the_leaving_atom": 108}, {"atoms": "Si3–O6", "group": "O(Si)", "length_ang": 1.599, "bond_order": 0.76, "charge": -1.01, "hydrogen_bonds_accepted": 0, "angle_from_the_leaving_atom": 109}], "imaginary_modes_counted_as_real_per_cm": ["41i", "7i"]}, {"point": "saddle 1", "what": "Between the two ends of its descents, Si3–O9 forms and Si3–Cl8 breaks.", "unstable_mode_per_cm": "108i", "that_mode_mostly_changes": ["Si3–O9"], "free_energy_at_25_C_kJ_per_mol": {"ωB97M-V": 44.4, "PBE0-D3(BJ)": 55.3, "r²SCAN-D4": 45.1, "LC-ωPBE-D3(BJ)": 52.7, "ωB97M-V in C-PCM": 46.4}, "energy_without_thermal_terms_by_ωB97M-V_kJ_per_mol": -37.6, "centre": "Si3", "centre's_charge": 1.77, "centre's_neighbours": [{"atoms": "Si3–Cl8", "group": "Cl, which leaves", "length_ang": 2.127, "bond_order": 0.76, "charge": -0.42, "hydrogen_bonds_accepted": 0}, {"atoms": "Si3–O2", "group": "O(Si)", "length_ang": 1.607, "bond_order": 0.74, "charge": -1.0, "hydrogen_bonds_accepted": 0, "angle_from_the_leaving_atom": 102}, {"atoms": "Si3–O4", "group": "O(Si)", "length_ang": 1.614, "bond_order": 0.75, "charge": -1.0, "hydrogen_bonds_accepted": 0, "angle_from_the_leaving_atom": 101}, {"atoms": "Si3–O6", "group": "O(Si)", "length_ang": 1.622, "bond_order": 0.73, "charge": -1.0, "hydrogen_bonds_accepted": 0, "angle_from_the_leaving_atom": 100}, {"atoms": "Si3–O9", "group": "OH", "length_ang": 2.588, "bond_order": 0.12, "charge": -0.9, "hydrogen_bonds_accepted": 2, "angle_from_the_leaving_atom": 178}]}, {"point": "the products' complex", "molecules": "Si₄H₁₀O₄ + Cl⁻ + 3 H₂O", "free_energy_at_25_C_kJ_per_mol": {"ωB97M-V": -103.1, "PBE0-D3(BJ)": -97.8, "r²SCAN-D4": -101.8, "LC-ωPBE-D3(BJ)": -92.9, "ωB97M-V in C-PCM": -112.1}, "energy_without_thermal_terms_by_ωB97M-V_kJ_per_mol": -186.9, "centre": "Si3", "centre's_charge": 1.93, "centre's_neighbours": [{"atoms": "Si3–Cl8", "group": "Cl, which leaves", "length_ang": 4.126, "bond_order": 0, "charge": -0.75, "hydrogen_bonds_accepted": 3}, {"atoms": "Si3–O2", "group": "O(Si)", "length_ang": 1.637, "bond_order": 0.7, "charge": -1.01, "hydrogen_bonds_accepted": 1}, {"atoms": "Si3–O4", "group": "O(Si)", "length_ang": 1.615, "bond_order": 0.74, "charge": -1.01, "hydrogen_bonds_accepted": 0}, {"atoms": "Si3–O6", "group": "O(Si)", "length_ang": 1.634, "bond_order": 0.71, "charge": -1.01, "hydrogen_bonds_accepted": 1}, {"atoms": "Si3–O11", "group": "OH", "length_ang": 1.615, "bond_order": 0.81, "charge": -0.91, "hydrogen_bonds_accepted": 0}]}], "barrier": {"at_25_C_kJ_per_mol": {"ωB97M-V": 44.4, "PBE0-D3(BJ)": 55.3, "r²SCAN-D4": 45.1, "LC-ωPBE-D3(BJ)": 52.7, "ωB97M-V in C-PCM": 46.4}, "range_over_the_methods_kJ_per_mol": 10.9, "that_range_as_percent_of_ωB97M-V's_barrier": 25, "by_ωB97M-V_it_runs": "from the separate reactants to saddle 1", "its_parts_by_ωB97M-V_kJ_per_mol": {"energy_in_a_vacuum": -106.1, "the_continuum": 68.6, "zero_point_energy": 14.7, "thermal_enthalpy": -4.7, "minus_T_times_entropy": 71.9}, "the_same_rise_by_the_structures'_B3LYP-D4_kJ_per_mol": 58.4}, "rates": [{"celsius": 25, "barrier_by_ωB97M-V_kJ_per_mol": 44.4, "log10_of_the_rate_per_second_with_1_mol_per_L_of_etchant": {"ωB97M-V": 5.0, "PBE0-D3(BJ)": 3.1, "r²SCAN-D4": 4.9, "LC-ωPBE-D3(BJ)": 3.6, "ωB97M-V in C-PCM": 4.7}, "log10_of_the_dilute_rate_constant_from_the_separate_reactants_by_ωB97M-V_L_per_mol_s": 5.0}, {"celsius": 80, "barrier_by_ωB97M-V_kJ_per_mol": 56.8, "log10_of_the_rate_per_second_with_1_mol_per_L_of_etchant": {"ωB97M-V": 4.5, "PBE0-D3(BJ)": 2.8, "r²SCAN-D4": 4.4, "LC-ωPBE-D3(BJ)": 3.2, "ωB97M-V in C-PCM": 4.2}}], "net_reaction": {"about": "That bond's reaction with the neutral reagent, between separate molecules in the continuum with no explicit water, each at 1 mol/L but for water, which is pure. Against eight measured equilibria, ωB97M-V's net reactions are 28 kJ/mol (109%) too favourable for the four in which HF replaces a borate's OH, and 6 (47%) off on average for the rest.", "smiles": "O + [SiH3]O[Si](Cl)(O[SiH3])O[SiH3] >> Cl + O[Si](O[SiH3])(O[SiH3])O[SiH3]", "free_energy_at_25_C_kJ_per_mol": {"ωB97M-V": -9.4, "PBE0-D3(BJ)": -4.8, "r²SCAN-D4": -9.9, "LC-ωPBE-D3(BJ)": -7.4, "CCSD(T)": -8.7, "ωB97M-V in C-PCM": -14.8}, "energy_without_thermal_terms_by_ωB97M-V_kJ_per_mol": 0.1}, "other_saddles_or_held_points": {"about": "These are the structures' own B3LYP-D4 energies, with no thermal terms, above the reactants' complex. None is on the paths above.", "list": [{"between": ["the products' complex", "an adduct"], "is_a_saddle": true, "energy_kJ_per_mol": -38.2, "changing_bonds_ang": ["Si–Cl 2.29"]}, {"between": ["the reactants' complex", "an adduct"], "is_a_saddle": true, "energy_kJ_per_mol": 23.9, "changing_bonds_ang": ["Si–O 2.53"]}]}, "starts_in_the_search": 8241, "series": ["Si–Cl, with OH or OSiH₃ on the centre, in which what changes is the number of OSiH₃ groups on the centre", "Si(OSiH₃)₃–Cl with each etchant"], "structures_ang": {"the separate cluster": ["Si -2.147 -0.123 1.710", "O -0.904 -0.178 0.624", "Si 0.536 0.230 0.038", "Cl 1.531 1.336 1.479", "O 0.398 1.128 -1.287", "Si -0.341 2.349 -2.125", "O 1.414 -1.072 -0.302", "Si 2.034 -2.541 0.139", "H -3.301 0.547 1.069", "H -2.501 -1.512 2.077", "H -1.717 0.632 2.909", "H 0.199 3.647 -1.661", "H -0.042 2.149 -3.559", "H -1.802 2.292 -1.888", "H 2.637 -3.148 -1.068", "H 3.063 -2.338 1.184", "H 0.944 -3.398 0.659"], "the reactants' complex": ["Si -1.568 2.899 -0.256", "O -0.354 1.778 -0.449", "Si 0.980 1.132 0.181", "O 0.652 0.469 1.615", "Si 1.310 -0.329 2.919", "O 1.611 0.051 -0.814", "Si 2.270 -0.542 -2.207", "Cl 2.362 2.647 0.478", "O 0.308 -3.017 0.461", "O -1.794 -1.735 -0.384", "O -1.293 -0.333 -2.527", "O -2.390 -0.075 1.545", "H -2.784 2.354 -0.892", "H -1.151 4.150 -0.929", "H -1.787 3.149 1.186", "H 1.761 0.680 3.904", "H 0.249 -1.177 3.498", "H 2.458 -1.147 2.469", "H 3.745 -0.491 -2.080", "H 1.835 0.279 -3.358", "H 1.823 -1.943 -2.363", "H 0.915 -3.052 -0.291", "H -2.182 -0.729 0.795", "H -2.513 -2.363 -0.543", "H -0.930 0.489 -2.164", "H -1.500 -0.891 -1.701", "H -0.514 -2.525 0.111", "H -1.522 0.273 1.795"], "saddle 1": ["Si 0.314 2.717 1.272", "O 0.232 1.092 1.046", "Si -0.313 -0.376 1.410", "O 0.804 -1.517 1.643", "Si 2.055 -2.281 0.874", "O -1.674 -0.842 0.662", "Si -2.126 -1.912 -0.523", "Cl -1.035 -0.103 3.391", "O 0.584 -0.640 -1.003", "O 2.638 0.914 -1.400", "O -2.805 1.825 -0.443", "O -0.768 1.216 -2.167", "H 1.585 3.035 1.966", "H -0.828 3.183 2.093", "H 0.291 3.380 -0.049", "H 1.599 -3.158 -0.224", "H 2.655 -3.144 1.924", "H 3.092 -1.331 0.418", "H -3.464 -2.410 -0.120", "H -2.247 -1.246 -1.835", "H -1.189 -3.053 -0.593", "H -0.236 0.457 -1.714", "H 1.867 0.271 -1.228", "H 3.314 0.667 -0.754", "H -2.065 1.631 -1.074", "H -2.757 1.097 0.195", "H 0.625 -1.433 -1.554", "H -0.150 1.960 -2.209"], "the products' complex": ["Si -0.585 2.100 2.266", "O 0.022 0.880 1.313", "Si -0.444 -0.588 0.758", "O -1.926 -0.894 1.321", "Si -3.500 -1.343 1.139", "O -0.456 -0.510 -0.874", "Si -1.108 0.447 -2.069", "Cl 3.545 -1.643 0.692", "O 2.700 1.376 0.196", "O 2.508 0.915 -2.579", "O 0.543 -1.761 1.263", "O 1.923 -1.838 -2.041", "H 0.411 3.192 2.247", "H -0.783 1.604 3.647", "H -1.875 2.567 1.709", "H -3.817 -2.366 2.161", "H -3.706 -1.900 -0.219", "H -4.360 -0.153 1.331", "H -0.653 -0.095 -3.365", "H -0.658 1.846 -1.892", "H -2.586 0.386 -1.974", "H 3.054 0.479 0.393", "H 1.803 1.357 0.577", "H 2.556 1.172 -1.632", "H 2.491 -1.857 -1.238", "H 1.523 -1.718 1.099", "H 1.044 -1.603 -1.693", "H 2.333 -0.049 -2.536"]}, "run_times": ["search by a learned potential (OrbMol-v2) plus a model of solvation (28 atoms): 1,048 s on 32 vCPUs (Intel Xeon).", "convergence of saddles, with the descents to their ends, by B3LYP-D4 in C-PCM water, in PySCF, 3 runs (28 atoms): 832 to 949 s each on 16 vCPUs (AMD EPYC).", "relaxation of the lowest candidates by B3LYP-D4 in C-PCM water, in PySCF, 2 runs (28 atoms): 608 to 633 s each on 16 vCPUs (AMD EPYC).", "vibrations by B3LYP-D4 in C-PCM water, in PySCF, 3 runs (28 atoms): 683 to 811 s each on 32 vCPUs (AMD EPYC).", "def2-TZVPD single points in PySCF, in four functionals in SMD water, and in ωB97M-V also in C-PCM and a vacuum, 4 runs (28 atoms): 593 to 1,154 s each on 8 vCPUs (AMD EPYC, Intel Xeon).", "search by a learned potential (OrbMol-v2) plus a model of solvation, 3 runs (11 to 18 atoms): 213 to 298 s each on 16 vCPUs (AMD EPYC).", "relaxation of the lowest candidates by B3LYP-D4 in C-PCM water, in PySCF, 2 runs (17 to 18 atoms): 188 to 395 s each on 8 vCPUs (AMD EPYC).", "vibrations by B3LYP-D4 in C-PCM water, in PySCF, 2 runs (17 to 18 atoms): 233 to 315 s each on 16 vCPUs (AMD EPYC).", "relaxation of the lowest candidates by B3LYP-D4 in C-PCM water, in PySCF, 3 runs (2 to 11 atoms): 16 to 108 s each on 4 vCPUs (AMD EPYC).", "vibrations by B3LYP-D4 in C-PCM water, in PySCF, 3 runs (2 to 11 atoms): 7 to 101 s each on 4 vCPUs (AMD EPYC).", "search by a learned potential (OrbMol-v2) plus a model of solvation, 2 runs (2 to 3 atoms): 9 to 10 s each on 4 vCPUs (AMD EPYC).", "def2-TZVPD single points in PySCF, in four functionals in SMD water, and in ωB97M-V also in C-PCM and a vacuum, 5 runs (2 to 18 atoms): 9 to 286 s each on 4 vCPUs (AMD EPYC)."]}